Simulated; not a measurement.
{"formula": "Cu3P4S3I3", "space_group": "Pnma", "property": "refractive index and optical absorption", "method": {"name": "r²SCAN+rVV10 by independent particles, moved to HSE06's gap, without excitons, local fields, phonons or spin–orbit coupling", "program": "dft", "known_error": "In our tests on 54 crystals with direct gaps over 1.2 eV, it missed the refractive index measured below the gap by 3% on average, while Abbe numbers were about a quarter too high, and absorption near the edge was often only half the measured."}, "notes": ["Local fields, which are strong in a molecule or a molecular ion, would lower the index most along its bonds, and can halve the birefringence. If p, d or f levels of I form a band edge, spin–orbit coupling mixes them, which can brighten a weak or forbidden transition, though not one that parity forbids.", "The onsets share the error of HSE06's gap. In our tests on 80 compounds of Cu or Ag, HSE06 missed the measured gap by 0.35 eV on average, and was usually too narrow.", "The remaining notes are on the crystal's structure and ground state.", "r²SCAN binds monovalent Cu in halides too weakly against divalent Cu and the metal, by 0.3 to 0.5 eV for each Cu atom in our tests against measurement. So it makes the real CuCl, CuBr and CuI unstable, and halides with less Cu too stable.", "r²SCAN+rVV10 puts Cu's and Ag's filled d levels too high, so such a compound's gap is typically 0.6 to 1.1 eV too narrow, and can close."], "caution": "Some of these results are doubtful; see the notes after them.", "structure": {"cell": {"a": 19.151, "b": 10.015, "c": 6.95}, "sites": [["Cu", "4c", 0.1317, 0.25, 0.0291], ["Cu", "8d", 0.1814, 0.0153, 0.5354], ["P", "4c", 0.023, 0.25, 0.1174], ["P", "4c", 0.3531, 0.25, 0.4201], ["P", "8d", 0.1123, 0.6364, 0.6586], ["S", "4c", 0.443, 0.25, 0.5922], ["S", "8d", 0.0077, 0.5872, 0.71], ["I", "4c", 0.1398, 0.25, 0.6575], ["I", "8d", 0.193, 0.0377, 0.1646]], "relaxed_in": "r²SCAN+rVV10", "starting_structure": "a calculated one from the Materials Project"}, "values": {"refractive_index_at_long_wavelengths": 2.44, "electronic_permittivity": 5.94, "refractive_index_at_589_nm": 2.61, "refractive_index_at_589_nm_by_polarisation": {"along a": 2.66, "along b": 2.67, "along c": 2.49}, "birefringence_at_long_wavelengths": 0.131, "birefringence_at_589_nm": 0.183, "abbe_number": null, "onset_of_direct_absorption_at_1_per_μm_eV": 2.84, "onset_above_band_gap_eV": 0.35, "onset_of_direct_absorption_at_10_per_μm_eV": 3.44, "direct_absorption_at_589_nm_per_μm": 0, "efficiency_of_an_ideal_solar_cell_0.5_μm_thick_by_direct_absorption_percent": 6.6}, "ground_state": {"method": "r²SCAN+rVV10", "program": "dft", "energy_above_hull_meV_per_atom": 16, "magnetic_order": "none"}, "notes_on_the_results": {"notes": ["Every transition is moved up by 0.89 eV, which makes the least direct gap 2.50 eV, as in HSE06. That is also its band gap.", "The transition across r²SCAN+rVV10's least direct gap, at Γ, is weak: its Kane energy 2|p|²/m is 0.01 eV, as a mean over polarisations (0.00 along a, 0.00 along b and 0.04 along c). The first transition at that point whose mean Kane energy is 1 eV or more lies 1.73 eV higher.", "Direct absorption that is under 1 per μm, but can still matter in a thick piece, begins at the least direct gap of 2.50 eV.", "The polarisations' onsets lie close together: their spread, from where one reaches 1 per μm to where all do, is 0.02 eV.", "Up to 9 eV, the mean ε₂, smoothed by 0.1 eV, has peaks of 6.8 at 4.7 eV, 6.3 at 5.5 eV and 7.6 at 8.0 eV.", "The mean index rises by 0.1701 from 656 to 486 nm, for an Abbe number of 9.5, which doesn't count, since the crystal absorbs at or near those wavelengths.", "Sunlight (AM1.5G) offers 6.2 mA/cm² above the band gap of 2.50 eV, of which a film 500 nm thick on a mirror, with no reflection at its front, absorbs 3.3. With only the radiative loss of a perfect absorber with that gap, a film's efficiency would be 6.6%.", "Spin–orbit coupling, which is left out, narrows the least direct gap by 0.13 eV, and may move the onsets by as much."]}, "run_times": {"this_property": ["HSE06 single point with band energies (52 atoms, 4 k-points, bands at 7 k-points): 1.7 min on 32 vCPUs (Intel Xeon).", "r²SCAN+rVV10 single point with independent-particle optics (52 atoms, 12 k-points, 6-point k-mesh for the optics, 532 bands, k·p interpolation between the k-points): 2.8 min on 16 vCPUs (Intel Xeon).", "r²SCAN+rVV10 single point with independent-particle optics (52 atoms, 12 k-points, 1 k-point for the optics, 90 empty bands): 1.8 min on 16 vCPUs (Intel Xeon).", "Together these used 2.1 vCPU-hours."]}}